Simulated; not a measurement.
{"formula": "BAs", "space_group": "F-43m", "property": "the gap and the moments in HISS, a hybrid with two range separations", "method": {"name": "a middle-range hybrid, starting from the crystal as relaxed in r²SCAN", "program": "dft", "run_in": "HISS", "in_general": "HISS has exact exchange only at middle range (Lucero et al., 2012). Spin–orbit coupling and zero-point motion are left out. Allowing for those, in our tests it usually beat HSE06 in main-group semiconductors above 1.5 eV (tetrahedral ones mostly within 0.3), copper and silver halides, and wide-gap ionic crystals, though there it stays too narrow. Narrower gaps were too wide, and transition-metal oxides' by up to 3 eV. The DFT code gives the levels and the moments, and our own scripts find the band edges among them.", "caveats": ["The authors of HISS fitted its three parameters partly to the band gaps of a small set of solids, and this crystal may have been among them."]}, "notes": ["The DFT code calculated the crystal as relaxed in r²SCAN, with no atom moved, in HISS, which has exact exchange only at middle range, on PBE: at most 36%, where two electrons are 0.8 Å apart, and none where they meet or are far apart."], "structure": {"cell": {"a": 4.784}, "sites": [["B", "4a", 0, 0, 0], ["As", "4c", 0.25, 0.25, 0.25]], "relaxed_in": "r²SCAN", "starting_structure": "a measured one from the Crystallography Open Database"}, "values": {"band_gap_by_HISS_in_eV": 2.16, "excess_of_the_least_direct_gap_over_the_band_gap_by_HISS_in_eV": 2.38}, "notes_on_the_results": {"notes": ["Band gap (HISS): 2.16 eV, indirect, from Γ to a point near k = (0.78, 0, 0). The least direct gap is 4.54 eV, at Γ. r²SCAN's own gap is 1.38 eV, and its least direct gap is 3.44 eV. Here k is in the reciprocal axes of the conventional cell."]}, "run_times": {"this_calculation": ["HISS single point with band energies (2 atoms, 8×8×8 k-mesh, bands at 2 k-points): 6 s on 16 vCPUs (Intel Xeon)."]}}